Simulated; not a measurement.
{"formula": "C10H6N12O8", "space_group": "P2_1/c", "property": "relaxed structure and formation energy", "method": {"name": "r²SCAN+rVV10", "program": "dft", "known_error": "On molecular and organic crystals with hydrogen in our tests, none with a Hubbard U, it put 14 formation energies 0.1 eV per atom below their measured enthalpies, and made volumes 5% too small, on average. Its competing phases and elements may have used any of our builds. Put on one zero, their energies agreed within 0.13 meV per atom in nine of ten, but about one magnetic run in fifty ended in another state."}, "notes": ["The hull is built from a list of measured and predicted phases of these elements, in the same method. Most of those were relaxed by a learned potential and then loosely by DFT, which in a few left the potential's cell as it was.", "The cohesive energy is relative to free atoms, and not to free molecules.", "An organic compound can lie far above the hull and still keep, since its bonds change only over high barriers.", "The groups are judged by their atoms' distances, and leave out bonds to metals.", "A label such as C1 counts that element's sites, in the structure's order.", "The formation energy is relative to graphite, H₂ molecules, O₂ molecules and N₂ molecules.", "Our list of phases has no other structure of this formula, so none was compared.", "In a crystal of molecules, the gap in r²SCAN+rVV10 was typically 35 to 45% narrower than by G₀W₀ in our tests."], "structure": {"cell": {"a": 9.301, "b": 8.445, "c": 12.179, "beta": 128.61}, "sites": [["C", "4e", 0.0443, 0.0404, 0.4716], ["C", "4e", 0.2011, 0.6504, 0.9224], ["C", "4e", 0.3076, 0.5332, 0.7859], ["C", "4e", 0.3211, 0.6341, 0.8878], ["C", "4e", 0.3751, 0.083, 0.1742], ["H", "4e", 0.0288, 0.6484, 0.0853], ["H", "4e", 0.1878, 0.0693, 0.5566], ["H", "4e", 0.4317, 0.1312, 0.126], ["O", "4e", 0.0976, 0.1701, 0.8336], ["O", "4e", 0.2064, 0.1312, 0.1221], ["O", "4e", 0.2398, 0.504, 0.2995], ["O", "4e", 0.433, 0.701, 0.5555], ["N", "4e", 0.0462, 0.5639, 0.8772], ["N", "4e", 0.1078, 0.0777, 0.7617], ["N", "4e", 0.1612, 0.053, 0.1972], ["N", "4e", 0.2715, 0.7524, 0.0246], ["N", "4e", 0.446, 0.5178, 0.776], ["N", "4e", 0.4625, 0.727, 0.9708]], "relaxed_in": "r²SCAN+rVV10", "before_relaxation": {"source": "a measured one from the Crystallography Open Database", "space_group": "P2_1/c", "cell": {"a": 9.299, "b": 8.893, "c": 12.274, "beta": 127.88}, "sites": [["C", "4e", 0.0437, 0.0392, 0.4716], ["C", "4e", 0.1992, 0.6436, 0.9204], ["C", "4e", 0.3035, 0.5309, 0.7823], ["C", "4e", 0.3163, 0.629, 0.8828], ["C", "4e", 0.3722, 0.078, 0.1729], ["H", "4e", 0.0239, 0.6299, 0.0768], ["H", "4e", 0.1675, 0.0678, 0.5474], ["H", "4e", 0.4329, 0.1107, 0.139], ["O", "4e", 0.0967, 0.1653, 0.8278], ["O", "4e", 0.2088, 0.1281, 0.1247], ["O", "4e", 0.2378, 0.501, 0.2942], ["O", "4e", 0.4239, 0.7102, 0.5449], ["N", "4e", 0.0456, 0.5591, 0.8777], ["N", "4e", 0.1079, 0.0758, 0.758], ["N", "4e", 0.1637, 0.0526, 0.2007], ["N", "4e", 0.2647, 0.7413, 0.0177], ["N", "4e", 0.44, 0.5192, 0.7702], ["N", "4e", 0.4532, 0.7197, 0.9599]]}}, "values": {"formation_energy_eV_per_atom": 0.052, "energy_above_hull_meV_per_atom": 649, "cohesive_energy_eV_per_atom": 4.71, "band_gap_eV": 3.7, "gap_is_direct": true, "least_direct_gap_eV": 3.7, "density_g_per_cm3": 1.88, "volume_Å3_per_atom": 10.38, "magnetic_order": "none", "covalent_groups_of_non_metals_per_formula_unit": {"C10H6N12O8": 1}, "dimensions_of_bonding": 0, "is_polar": false, "nearest_neighbours_Å": {"C–H": 1.08, "O–N": 1.22, "C–N": 1.29, "C–O": 1.34, "N–N": 1.38}, "neighbours": {"C1": "2 H at 1.09 Å (109° apart), 1 N at 1.46 Å and 1 C at 1.53 Å (N–C–C 111°)", "C2 and C3": "2 N at 1.30 to 1.39 Å and 1 C at 1.43 to 1.44 Å", "C4": "1 N at 1.31 Å and 2 C at 1.43 and 1.44 Å", "C5": "1 H at 1.08 Å, 1 N at 1.29 Å and 1 O at 1.34 Å (N–C–O 114°)", "H1, H2 and H3": "1 C at 1.08 to 1.09 Å", "O1 and O3": "1 N at 1.22 Å", "O2": "1 C at 1.34 Å and 1 N at 1.39 Å (C–O–N 107°)", "O4": "2 N at 1.36 Å (112° apart)", "N1": "1 N at 1.38 Å and 2 C at 1.39 and 1.46 Å", "N2": "2 O at 1.22 Å (127° apart) and 1 N at 1.38 Å", "N3, N4 and N6": "1 C at 1.30 to 1.31 Å and 1 O at 1.36 to 1.39 Å (C–N–O 103 to 106°)", "N5": "2 C at 1.29 and 1.37 Å (102° apart)"}, "lowest_mixture_of_other_formulas": [{"formula": "C3H3O3N3", "space_group": "C2/c", "share_of_atoms": 0.667, "formation_energy_eV_per_atom": -0.711, "structure_is_from": "the Materials Project"}, {"formula": "N2", "space_group": "P4_2/mnm", "share_of_atoms": 0.167, "formation_energy_eV_per_atom": -0.047, "structure_is_from": "the Materials Project"}, {"formula": "CO2", "space_group": "Pa-3", "share_of_atoms": 0.083, "formation_energy_eV_per_atom": -1.384, "structure_is_from": "the Materials Project"}, {"formula": "C", "share_of_atoms": 0.083}], "energy_above_that_mixture_meV_per_atom": 649}, "measured": ["Measured at an unlisted temperature: a = 9.299 Å, b = 8.893 Å, c = 12.274 Å and β = 127.88° (Zhang et al., Journal of Materials Chemistry A, 2016; COD 7236370). The relaxed volume is 6.7% smaller. In the measured cell, the relaxed fractional coordinates put every atom but H within 0.14 Å of its measured place, and every H within 0.24 Å. A measured place of H is often rough, above all where it was found with X-rays, which hardly see H and put it too near the atom that it is bonded to."], "notes_on_the_results": {"notes": ["DFT reaches this structure both by itself and after a learned potential has taken the relaxation's first steps. No distortion of lower symmetry was looked for, except any that an order of spins or orbitals brings, so the crystal may be unstable against one.", "Its volume ends 7% smaller than in the measured structure from which it began. The calculation leaves out thermal and zero-point expansion.", "The strongest bonds, judged by their lengths, form separate C₁₀H₆O₈N₁₂ groups, and the shortest contact between those is H–N at 2.29 Å. Between atoms other than H it is O–N at 2.90 Å.", "No moments survive from a start with parallel spins.", "The band gap is direct, at Γ."]}, "run_times": {"relaxation_and_ground_state": ["The learned potential PET-MAD, first guess at the structure, which DFT may not use (72 atoms): 29 s on 4 vCPUs (Intel Xeon).", "r²SCAN+rVV10 single point, 2 runs (72 atoms, 18 k-points, spin-polarised): 11 to 29 s each on 16 vCPUs.", "r²SCAN+rVV10 relaxation, 3 runs (72 atoms): from 19 s (54 k-points, 2 steps) to 51 s (18 k-points, 15 steps) on 16 vCPUs (Intel Xeon), summing to 90 s.", "r²SCAN+rVV10 single point with band energies, 2 runs (72 atoms, 18 k-points): 12 s (bands at 5 k-points) and 22 s (bands at 46 k-points) on 16 vCPUs (Intel Xeon).", "Together these used 46 vCPU-minutes."]}}